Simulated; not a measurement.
{"formula": "Sr2AgZn5", "space_group": "Cmcm", "property": "plasma frequency and Fermi velocity", "method": {"name": "r²SCAN", "program": "The DFT code and BoltzTraP2 26.3.1", "known_error": "In our tests on 28 metals, its plasma frequencies missed the measured ones by 13% in the median and were mostly too high, most of all in the magnets Fe and FeSn, at 1.7 and 2.6 times the measured."}, "notes": ["BoltzTraP2 interpolated the bands from 14432 irreducible k-points. The sums over the Fermi surface are at 300 K, without spin–orbit coupling. The plasma frequency is Drude's, unscreened. All electrons are taken to have one mean free path λ, which isn't calculated. Correlations that make electrons heavier are left out."], "values": {"plasma_frequency_eV": 3.73, "rms_fermi_velocity_1e5_m_per_s": 4.91, "resistivity_times_mean_free_path_1e-16_ohm_m2": 19.0, "lowest_plasma_frequency_eV": 3.05, "highest_plasma_frequency_eV": 4.03, "resistivity_times_mean_free_path_along_best_axis_1e-16_ohm_m2": 16.3, "resistivity_times_mean_free_path_along_worst_axis_1e-16_ohm_m2": 27.1}, "structure": {"cell": {"a": 4.486, "b": 16.92, "c": 9.219}, "sites": [["Sr", "4a", 0, 0, 0], ["Sr", "4c", 0, 0.2017, 0.25], ["Ag", "4c", 0, 0.5584, 0.25], ["Zn", "4c", 0, 0.3993, 0.25], ["Zn", "8f", 0, 0.1818, 0.613], ["Zn", "8f", 0, 0.343, 0.5123]], "relaxed_in": "r²SCAN", "starting_structure": "a calculated one from the Alexandria database"}, "ground_state": {"method": "r²SCAN", "program": "dft", "energy_above_hull_meV_per_atom": 36, "magnetic_order": "none"}, "notes_on_the_results": {"notes": ["The plasma frequency is 4.03 eV along a, 4.02 along c and 3.05 along b, with a root mean square of 3.73. On their own k-mesh, these sums have 0.48 states per eV and atom at the Fermi level.", "The resistivity times λ is 16.3 × 10⁻¹⁶ Ω m² along a, 16.7 along c and 27.1 along b, with a harmonic mean of 19.0."]}, "run_times": {"this_property": ["r²SCAN single point with band energies, 27 runs (16 atoms, 144 k-points): from 17 s (bands at 64 k-points) to 1.7 min (bands at 1,292 k-points) on 16 vCPUs (AMD EPYC), summing to 28 min.", "BoltzTraP2, band interpolation and Boltzmann transport, 5 runs (16 atoms, 10 bands): from 3 s (64 irreducible k-points) to 21 s (1,938 irreducible k-points) on 4 vCPUs (AMD EPYC), summing to 41 s.", "BoltzTraP2, band interpolation and Boltzmann transport, 2 runs (16 atoms, 10 bands): 2.0 min (5,168 irreducible k-points) and 14 min (14,432 irreducible k-points) on 32 vCPUs.", "Together these used 16 vCPU-hours."]}}